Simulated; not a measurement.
{"formula": "Ir2NbAl", "space_group": "P4/mmm", "property": "electron–phonon coupling and superconductivity", "method": {"name": "Harmonic phonons and their coupling to the electrons by linear response in PBEsol, with spin–orbit coupling, and then the isotropic Eliashberg equations, with an assumed μ* of 0.13, the conventional value (arXiv:cond-mat/9604124), which we take at the phonons' root mean square energy", "program": "dft", "known_error": "In our tests on 11 heavy superconductors it gave 0.4 to 3.4 times the measured transition temperatures, and typically 0.8 times."}, "notes": ["The mesh of phonons stands for a supercell 11 Å wide. The electrons' smearing of 0.4 eV, with which the phonons were calculated, can hide a weak charge-density wave. For the sums over the Fermi surface, the phonons and their coupling were interpolated onto a much denser mesh.", "Our own script gets the gap at 0 K, which is Δ and not 2Δ, from the isotropic transition by Mitrović's fit, the coherence length from that gap, and the penetration depth from λ and the plasma energy, as means over directions for a crystal without defects.", "It's in PBEsol since we don't run r²SCAN's linear response with spin–orbit coupling."], "caution": "Some of these results are doubtful; see the notes after them.", "structure": {"cell": {"a": 2.895, "c": 6.986}, "sites": [["Ir", "2g", 0, 0, 0.2741], ["Nb", "1c", 0.5, 0.5, 0], ["Al", "1d", 0.5, 0.5, 0.5]], "relaxed_in": "r²SCAN", "starting_structure": "a calculated one from the Open Quantum Materials Database"}, "values": {"electron_phonon_coupling_lambda": 0.46, "lambda_by_the_element_that_moves": {"Ir": 0.27, "Nb": 0.18, "Al": 0.02}, "three_lowest_branches_share_of_lambda_percent": 50, "most_strongly_coupled_share_of_the_zone_that_gives_half_of_lambda_percent": 30, "superconducting_temperature_K": 0.8, "superconducting_temperature_at_other_mu_star_K": {"0.10": 1.5, "0.16": 0.36}, "superconducting_temperature_anisotropic_K": 1.4, "superconducting_temperature_by_mcmillans_formula_K": 0.9, "superconducting_temperature_by_allen_and_dynes_formula_K": 0.91, "superconducting_gap_meV": 0.12, "gap_spread_percent": 120, "london_penetration_depth_nm": 38, "coherence_length_nm": 830, "sommerfeld_coefficient_with_phonon_enhancement_mJ_per_K2_per_mol_of_formula_units": 6.2, "states_of_both_spins_at_fermi_level_per_eV_per_atom": 0.45, "plasma_energy_eV": 6.4, "root_mean_square_fermi_speed_1e6_m_per_s": 0.7, "coupling_weighted_logarithmic_mean_phonon_energy_meV": 16, "coupling_weighted_root_mean_square_phonon_energy_meV": 18, "lambda_times_mean_square_phonon_energy_meV2": 160, "phonon_energy_below_which_half_of_lambda_lies_meV": 16, "highest_phonon_energy_meV": 49}, "ground_state": {"method": "r²SCAN", "program": "dft", "energy_above_hull_meV_per_atom": 0, "magnetic_order": "none"}, "notes_on_the_results": {"notes": ["The values aren't for the structure given, but for the one to which it relaxes again in PBEsol without spin–orbit coupling, where its volume is 1.1% smaller.", "The anisotropic transition temperature is from equations that let the gap vary over the Fermi surface, and follow the density of states away from the Fermi level. At a quarter of that temperature, the middle 90% of the states at the Fermi level have gaps of 0.05 to 0.25 meV, a spread of 118% of their mean.", "With an eighth of the points on the mesh for the Fermi surface, λ comes out 1% lower, and the transition within 0.1 K. The full mesh's density of states is within 3% of the converged one. The phonons' own mesh wasn't refined. At q = (0, 0, 0.5), q = (0.5, 0, 0), q = (0.5, 0, 0.5) and q = (0.5, 0.5, 0) in the reciprocal axes of the cell that is given, where a distortion would double the primitive cell, the phonons are merely interpolated, so an instability there could be missed."]}, "run_times": {"this_property": ["PBEsol single point (4 atoms, 144 k-points): 3 s on 4 vCPUs (Intel Xeon 6975P-C).", "PBEsol relaxation, 2 runs (4 atoms): 6 s (648 k-points, 4 steps) and 26 s (3,584 k-points, 6 steps) on 4 vCPUs (Intel Xeon 6975P-C).", "PBEsol+SOC DFPT electron–phonon coupling with its ground state, Boltzmann resistivity and Eliashberg equations (4 atoms, 486 k-points, 18-point q-mesh, 9,216-point fine k- and q-mesh): 58 min on 60 vCPUs (Intel Xeon).", "Together these used 58 vCPU-hours."]}}